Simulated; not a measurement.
{"formula": "BaCuB2O5", "space_group": "C2", "property": "permittivity and refractive index", "units": {}, "notes": ["The starting structure is a measured one from the Crystallography Open Database, with 9 atoms in the primitive cell.", "The ground states with a U are in r²SCAN+U (U = 3 eV on Cu).", "Each ground state has the lowest of a few collinear magnetic orders, which needn't be the real crystal's.", "A method without structure_from relaxed the crystal itself. Its time sums all of its runs on this crystal, with any search of magnetic orders. A method with structure_from starts from that ground state, whose runs its time leaves out, and so does one with relaxed_again_from, which then relaxes the crystal by its own method. Runs on elements and free atoms, which many crystals share, are mostly left out too. Machines differ, so like runs' times can differ severalfold. K-points are counted before symmetry."], "calculated": {"the local density approximation": [{"method": "LDA", "program": "our DFT code", "structure_from": "LDA", "calculation": "the dielectric response", "magnetic_order_of_its_ground_state": "antiferromagnetic", "qualified_as": {"refractive index": "of the electrons alone, at long wavelengths", "birefringence": "of the electrons alone, at long wavelengths; in size"}, "caution": "Some of these results are doubtful; see the notes after them.", "values": {"static permittivity": 8.92, "electronic permittivity": 4.46, "refractive index": 2.11, "birefringence": 0.602}, "details": {"static permittivity": "a mean over directions, with 8.73 along a, 11.3 across it in the plane of a and b, and 6.71 normal to that of the calculated C2 cell", "electronic permittivity": "a mean over directions, with 4.62 along a, 5.62 across it in the plane of a and b, and 3.14 normal to that of the calculated C2 cell", "refractive index": "a mean over directions, with 2.15 along a, 2.37 across it in the plane of a and b, and 1.77 normal to that of the calculated C2 cell"}, "vCPU_hours": 4.8, "longest_run": "Our DFT code, LDA DFPT Γ-point phonons, permittivity and Born charges with their ground state (18 atoms, 160 k-points, 320-point k-mesh for the field's response in a reduced basis, spin-polarised): 18 min on 16 vCPUs (AMD EPYC)", "notes_on_the_results": {"notes": ["In LDA, whose gaps are usually too narrow, the least direct gap is only 0.78 eV, so the index and the figures that follow from it may be too large."]}}], "GGAs": [{"method": "BLYP", "program": "our DFT code", "structure_from": "BLYP", "calculation": "the dielectric response", "magnetic_order_of_its_ground_state": "antiferromagnetic, undecided", "qualified_as": {"refractive index": "of the electrons alone, at long wavelengths", "birefringence": "of the electrons alone, at long wavelengths; in size"}, "caution": "Some of these results are doubtful; see the notes after them.", "values": {"static permittivity": 10.0, "electronic permittivity": 3.88, "refractive index": 1.97, "birefringence": 0.553}, "details": {"static permittivity": "a mean over directions, with 9.46 along a, 12.7 across it in the plane of a and b, and 7.85 normal to that of the calculated C2 cell", "electronic permittivity": "a mean over directions, with 4.06 along a, 4.85 across it in the plane of a and b, and 2.73 normal to that of the calculated C2 cell", "refractive index": "a mean over directions, with 2.01 along a, 2.2 across it in the plane of a and b, and 1.65 normal to that of the calculated C2 cell"}, "vCPU_hours": 5.2, "longest_run": "Our DFT code, BLYP DFPT Γ-point phonons, permittivity and Born charges with their ground state (18 atoms, 96 k-points, 384-point k-mesh for the field's response in a reduced basis, spin-polarised): 20 min on 16 vCPUs (Intel Xeon)", "notes_on_the_results": {"notes": ["In BLYP, whose gaps are usually too narrow, the least direct gap is only 0.98 eV, so the index and the figures that follow from it may be too large."]}}, {"method": "PBE", "program": "our DFT code", "structure_from": "PBE", "calculation": "the dielectric response", "magnetic_order_of_its_ground_state": "antiferromagnetic, undecided", "qualified_as": {"refractive index": "of the electrons alone, at long wavelengths", "birefringence": "of the electrons alone, at long wavelengths; in size"}, "caution": "Some of these results are doubtful; see the notes after them.", "values": {"static permittivity": 9.79, "electronic permittivity": 3.96, "refractive index": 1.99, "birefringence": 0.537}, "details": {"static permittivity": "a mean over directions, with 9.27 along a, 12.5 across it in the plane of a and b, and 7.63 normal to that of the calculated C2 cell", "electronic permittivity": "a mean over directions, with 4.13 along a, 4.91 across it in the plane of a and b, and 2.83 normal to that of the calculated C2 cell", "refractive index": "a mean over directions, with 2.03 along a, 2.22 across it in the plane of a and b, and 1.68 normal to that of the calculated C2 cell"}, "vCPU_hours": 3.0, "longest_run": "Our DFT code, PBE DFPT Γ-point phonons, permittivity and Born charges with their ground state (18 atoms, 96 k-points, 384-point k-mesh for the field's response in a reduced basis, spin-polarised): 11 min on 16 vCPUs (AMD EPYC)", "notes_on_the_results": {"notes": ["In PBE, whose gaps are usually too narrow, the least direct gap is only 1.00 eV, so the index and the figures that follow from it may be too large."]}}, {"method": "PBEsol", "program": "our DFT code", "structure_from": "PBEsol", "calculation": "the dielectric response", "magnetic_order_of_its_ground_state": "antiferromagnetic, undecided", "qualified_as": {"refractive index": "of the electrons alone, at long wavelengths", "birefringence": "of the electrons alone, at long wavelengths; in size"}, "caution": "Some of these results are doubtful; see the notes after them.", "values": {"static permittivity": 9.27, "electronic permittivity": 4.16, "refractive index": 2.04, "birefringence": 0.552}, "details": {"static permittivity": "a mean over directions, with 8.92 along a, 11.8 across it in the plane of a and b, and 7.09 normal to that of the calculated C2 cell", "electronic permittivity": "a mean over directions, with 4.33 along a, 5.18 across it in the plane of a and b, and 2.98 normal to that of the calculated C2 cell", "refractive index": "a mean over directions, with 2.08 along a, 2.28 across it in the plane of a and b, and 1.73 normal to that of the calculated C2 cell"}, "vCPU_hours": 2.8, "longest_run": "Our DFT code, PBEsol DFPT Γ-point phonons, permittivity and Born charges with their ground state (18 atoms, 96 k-points, 384-point k-mesh for the field's response in a reduced basis, spin-polarised): 10 min on 16 vCPUs (AMD EPYC)", "notes_on_the_results": {"notes": ["In PBEsol, whose gaps are usually too narrow, the least direct gap is only 0.93 eV, so the index and the figures that follow from it may be too large."]}}, {"method": "revPBE", "program": "our DFT code", "structure_from": "revPBE", "calculation": "the dielectric response", "magnetic_order_of_its_ground_state": "antiferromagnetic, undecided", "qualified_as": {"refractive index": "of the electrons alone, at long wavelengths", "birefringence": "of the electrons alone, at long wavelengths; in size"}, "caution": "Some of these results are doubtful; see the notes after them.", "values": {"static permittivity": 10.8, "electronic permittivity": 3.87, "refractive index": 1.97, "birefringence": 0.544}, "details": {"static permittivity": "a mean over directions, with 9.93 along a, 13.8 across it in the plane of a and b, and 8.64 normal to that of the calculated C2 cell", "electronic permittivity": "a mean over directions, with 4.05 along a, 4.82 across it in the plane of a and b, and 2.73 normal to that of the calculated C2 cell", "refractive index": "a mean over directions, with 2.01 along a, 2.2 across it in the plane of a and b, and 1.65 normal to that of the calculated C2 cell"}, "vCPU_hours": 2.9, "longest_run": "Our DFT code, revPBE DFPT Γ-point phonons, permittivity and Born charges with their ground state (18 atoms, 96 k-points, 384-point k-mesh for the field's response in a reduced basis, spin-polarised): 11 min on 16 vCPUs (AMD EPYC)", "notes_on_the_results": {"notes": ["In revPBE, whose gaps are usually too narrow, the least direct gap is only 1.02 eV, so the index and the figures that follow from it may be too large."]}}, {"method": "RPBE", "program": "our DFT code", "structure_from": "RPBE", "calculation": "the dielectric response", "magnetic_order_of_its_ground_state": "antiferromagnetic, undecided", "qualified_as": {"refractive index": "of the electrons alone, at long wavelengths", "birefringence": "of the electrons alone, at long wavelengths; in size"}, "caution": "Some of these results are doubtful; see the notes after them.", "values": {"static permittivity": 11.1, "electronic permittivity": 3.84, "refractive index": 1.96, "birefringence": 0.547}, "details": {"static permittivity": "a mean over directions, with 10.1 along a, 14.2 across it in the plane of a and b, and 9 normal to that of the calculated C2 cell", "electronic permittivity": "a mean over directions, with 4.02 along a, 4.8 across it in the plane of a and b, and 2.7 normal to that of the calculated C2 cell", "refractive index": "a mean over directions, with 2.01 along a, 2.19 across it in the plane of a and b, and 1.64 normal to that of the calculated C2 cell"}, "vCPU_hours": 4.2, "longest_run": "Our DFT code, RPBE DFPT Γ-point phonons, permittivity and Born charges with their ground state (18 atoms, 96 k-points, 384-point k-mesh for the field's response in a reduced basis, spin-polarised): 16 min on 16 vCPUs (AMD EPYC)", "notes_on_the_results": {"notes": ["In RPBE, whose gaps are usually too narrow, the least direct gap is only 1.02 eV, so the index and the figures that follow from it may be too large."]}}], "GGAs with dispersion forces": [{"method": "PBE+D3", "program": "our DFT code", "structure_from": "PBE+D3", "calculation": "the dielectric response", "magnetic_order_of_its_ground_state": "antiferromagnetic, undecided", "qualified_as": {"refractive index": "of the electrons alone, at long wavelengths", "birefringence": "of the electrons alone, at long wavelengths; in size"}, "caution": "Some of these results are doubtful; see the notes after them.", "values": {"static permittivity": 9.1, "electronic permittivity": 4.04, "refractive index": 2.01, "birefringence": 0.537}, "details": {"static permittivity": "a mean over directions, with 8.84 along a, 11.5 across it in the plane of a and b, and 6.92 normal to that of the calculated C2 cell", "electronic permittivity": "a mean over directions, with 4.21 along a, 5 across it in the plane of a and b, and 2.89 normal to that of the calculated C2 cell", "refractive index": "a mean over directions, with 2.05 along a, 2.24 across it in the plane of a and b, and 1.7 normal to that of the calculated C2 cell"}, "vCPU_hours": 6.5, "longest_run": "Our DFT code, PBE+D3 DFPT Γ-point phonons, permittivity and Born charges with their ground state (18 atoms, 96 k-points, 384-point k-mesh for the field's response in a reduced basis, spin-polarised): 25 min on 16 vCPUs (Intel Xeon)", "notes_on_the_results": {"notes": ["In PBE+D3, whose gaps are usually too narrow, the least direct gap is only 1.01 eV, so the index and the figures that follow from it may be too large."]}}, {"method": "revPBE+D3", "program": "our DFT code", "structure_from": "revPBE+D3", "calculation": "the dielectric response", "magnetic_order_of_its_ground_state": "antiferromagnetic, undecided", "qualified_as": {"refractive index": "of the electrons alone, at long wavelengths", "birefringence": "of the electrons alone, at long wavelengths; in size"}, "caution": "Some of these results are doubtful; see the notes after them.", "values": {"static permittivity": 9.16, "electronic permittivity": 4.01, "refractive index": 2.0, "birefringence": 0.541}, "details": {"static permittivity": "a mean over directions, with 8.93 along a, 11.6 across it in the plane of a and b, and 6.93 normal to that of the calculated C2 cell", "electronic permittivity": "a mean over directions, with 4.19 along a, 4.97 across it in the plane of a and b, and 2.86 normal to that of the calculated C2 cell", "refractive index": "a mean over directions, with 2.05 along a, 2.23 across it in the plane of a and b, and 1.69 normal to that of the calculated C2 cell"}, "vCPU_hours": 3.1, "longest_run": "Our DFT code, revPBE+D3 DFPT Γ-point phonons, permittivity and Born charges with their ground state (18 atoms, 96 k-points, 384-point k-mesh for the field's response in a reduced basis, spin-polarised): 12 min on 16 vCPUs (AMD EPYC)", "notes_on_the_results": {"notes": ["In revPBE+D3, whose gaps are usually too narrow, the least direct gap is only 1.03 eV, so the index and the figures that follow from it may be too large."]}}], "meta-GGAs": [{"method": "r²SCAN+D3, with HSE06's ε∞", "program": "our DFT code", "structure_from": "r²SCAN+D3", "calculation": "the dielectric response", "magnetic_order_of_its_ground_state": "ferromagnetic, undecided", "values": {"static permittivity": 7.34}, "details": {"static permittivity": "a mean over directions, with 7.18 along a, 8.67 across it in the plane of a and b, and 6.17 normal to that of the calculated C2 cell"}, "vCPU_hours": 57, "longest_run": "Our DFT code, HSE06 DFPT permittivity and Born charges with their ground state (9 atoms, 45 k-points, 128-point k-mesh for the field's response in a reduced basis, 224-point k-mesh for the sum of the electric susceptibility, 3×3×3 k-mesh for the exact exchange in that response, spin-polarised): 94 min on 32 vCPUs (AMD EPYC)", "time_is_shared_with": ["HSE06"]}, {"method": "r²SCAN+D4, with HSE06's ε∞", "program": "our DFT code", "structure_from": "r²SCAN+D4", "calculation": "the dielectric response", "magnetic_order_of_its_ground_state": "ferromagnetic, undecided", "values": {"static permittivity": 7.43}, "details": {"static permittivity": "a mean over directions, with 7.24 along a, 8.8 across it in the plane of a and b, and 6.24 normal to that of the calculated C2 cell"}, "vCPU_hours": 59, "longest_run": "Our DFT code, HSE06 DFPT permittivity and Born charges with their ground state (9 atoms, 45 k-points, 128-point k-mesh for the field's response in a reduced basis, 224-point k-mesh for the sum of the electric susceptibility, 3×3×3 k-mesh for the exact exchange in that response, spin-polarised): 1.7 h on 32 vCPUs (AMD EPYC)", "time_is_shared_with": ["HSE06"]}, {"method": "r²SCAN+rVV10, with HSE06's ε∞", "program": "our DFT code", "structure_from": "r²SCAN+rVV10", "calculation": "the dielectric response", "magnetic_order_of_its_ground_state": "antiferromagnetic, undecided", "values": {"static permittivity": 7.24}, "details": {"static permittivity": "a mean over directions, with 7.12 along a, 8.53 across it in the plane of a and b, and 6.08 normal to that of the calculated C2 cell"}, "vCPU_hours": 32, "longest_run": "Our DFT code, r²SCAN+rVV10 finite-difference Γ-point phonons with their ground state (18 atoms, 63 k-points, spin-polarised): 46 min on 16 vCPUs (AMD EPYC)", "time_is_shared_with": ["HSE06"]}, {"method": "r²SCAN, with HSE06's ε∞", "program": "our DFT code", "structure_from": "r²SCAN", "calculation": "the dielectric response", "magnetic_order_of_its_ground_state": "ferromagnetic, undecided", "values": {"static permittivity": 7.53}, "details": {"static permittivity": "a mean over directions, with 7.3 along a, 8.94 across it in the plane of a and b, and 6.35 normal to that of the calculated C2 cell"}, "vCPU_hours": 63, "longest_run": "Our DFT code, HSE06 DFPT permittivity and Born charges with their ground state (9 atoms, 45 k-points, 128-point k-mesh for the field's response in a reduced basis, 224-point k-mesh for the sum of the electric susceptibility, 3×3×3 k-mesh for the exact exchange in that response, spin-polarised): 1.8 h on 32 vCPUs (AMD EPYC)", "time_is_shared_with": ["HSE06"]}], "functionals with a Hubbard U": [{"method": "PBEsol+U", "program": "our DFT code", "relaxed_again_from": "r²SCAN", "calculation": "the dielectric response", "magnetic_order_of_its_ground_state": "ferromagnetic, undecided", "qualified_as": {"static permittivity": "on the crystal relaxed again in that, with a U of 7 eV on Cu", "electronic permittivity": "on the crystal relaxed again in that, with a U of 7 eV on Cu", "refractive index": "of the electrons alone, at long wavelengths, on the crystal relaxed again in that, with a U of 7 eV on Cu", "birefringence": "of the electrons alone, at long wavelengths, on the crystal relaxed again in that, with a U of 7 eV on Cu; in size"}, "values": {"static permittivity": 8.57, "electronic permittivity": 3.47, "refractive index": 1.86, "birefringence": 0.313}, "details": {"static permittivity": "a mean over directions, with 8.2 along a, 10.6 across it in the plane of a and b, and 6.96 normal to that of the calculated C2 cell", "electronic permittivity": "a mean over directions, with 3.61 along a, 3.98 across it in the plane of a and b, and 2.83 normal to that of the calculated C2 cell", "refractive index": "a mean over directions, with 1.9 along a, 2 across it in the plane of a and b, and 1.68 normal to that of the calculated C2 cell"}, "vCPU_hours": 1.2, "longest_run": "Our DFT code, PBEsol+U DFPT Γ-point phonons, permittivity and Born charges with their ground state (9 atoms, 120 k-points, 480-point k-mesh for the field's response in a reduced basis, spin-polarised): 2.5 min on 16 vCPUs (AMD EPYC)"}, {"method": "PBEsol+U", "program": "VASP 6.6.1", "relaxed_again_from": "r²SCAN", "calculation": "the dielectric response", "magnetic_order_of_its_ground_state": "ferromagnetic, undecided", "qualified_as": {"static permittivity": "on the crystal relaxed again in that", "electronic permittivity": "on the crystal relaxed again in that", "refractive index": "of the electrons alone, at long wavelengths, on the crystal relaxed again in that", "birefringence": "of the electrons alone, at long wavelengths, on the crystal relaxed again in that; in size"}, "notes": ["VASP calculated the response to a field by perturbation theory, and the vibrations at Γ from displacements in PBEsol+U, for the crystal as our DFT code relaxed it, in its magnetic order."], "values": {"static permittivity": 8.28, "electronic permittivity": 3.23, "refractive index": 1.8, "birefringence": 0.209}, "details": {"static permittivity": "a mean over directions, with 7.9 along a, 9.94 across it in the plane of a and b, and 6.98 normal to that of the calculated C2 cell", "electronic permittivity": "a mean over directions, with 3.34 along a, 3.54 across it in the plane of a and b, and 2.8 normal to that of the calculated C2 cell", "refractive index": "a mean over directions, with 1.83 along a, 1.88 across it in the plane of a and b, and 1.67 normal to that of the calculated C2 cell"}}, {"method": "r²SCAN+U, with HSE06's ε∞", "program": "VASP 6.6.1", "structure_from": "r²SCAN+U", "calculation": "the dielectric response", "magnetic_order_of_its_ground_state": "ferromagnetic, undecided", "qualified_as": {"static permittivity": "with our DFT code's ε∞"}, "notes": ["The repeat took the electronic permittivity from our DFT code, so it doesn't test that."], "values": {"static permittivity": 7.58}, "details": {"static permittivity": "a mean over directions, with 7.33 along a, 8.93 across it in the plane of a and b, and 6.47 normal to that of the calculated C2 cell"}}, {"method": "r²SCAN+U, with HSE06's ε∞", "program": "our DFT code", "structure_from": "r²SCAN+U", "calculation": "the dielectric response", "magnetic_order_of_its_ground_state": "ferromagnetic, undecided", "values": {"static permittivity": 7.51}, "details": {"static permittivity": "a mean over directions, with 7.28 along a, 8.87 across it in the plane of a and b, and 6.38 normal to that of the calculated C2 cell"}, "vCPU_hours": 57, "longest_run": "Our DFT code, HSE06 DFPT permittivity and Born charges with their ground state (9 atoms, 45 k-points, 128-point k-mesh for the field's response in a reduced basis, 224-point k-mesh for the sum of the electric susceptibility, 3×3×3 k-mesh for the exact exchange in that response, spin-polarised): 95 min on 32 vCPUs (AMD EPYC)", "time_is_shared_with": ["HSE06"]}], "hybrid functionals": [{"method": "B3LYP", "program": "our DFT code", "structure_from": "B3LYP", "calculation": "the dielectric response", "magnetic_order_of_its_ground_state": "ferromagnetic, undecided", "qualified_as": {"refractive index": "of the electrons alone, at long wavelengths", "birefringence": "of the electrons alone, at long wavelengths; in size"}, "values": {"static permittivity": 8.3, "electronic permittivity": 2.93, "refractive index": 1.71, "birefringence": 0.214}, "details": {"static permittivity": "a mean over directions, with 7.8 along a, 10 across it in the plane of a and b, and 7.1 normal to that of the calculated C2 cell", "electronic permittivity": "a mean over directions, with 3.05 along a, 3.24 across it in the plane of a and b, and 2.51 normal to that of the calculated C2 cell", "refractive index": "a mean over directions, with 1.75 along a, 1.8 across it in the plane of a and b, and 1.59 normal to that of the calculated C2 cell"}, "vCPU_hours": 8.4, "longest_run": "Our DFT code, B3LYP DFPT Γ-point phonons with their ground state (9 atoms, 30 k-points, spin-polarised): 24 min on 16 vCPUs (AMD EPYC)"}, {"method": "HSE06", "program": "our DFT code", "structure_from": "r²SCAN", "calculation": "the dielectric response", "magnetic_order_of_its_ground_state": "ferromagnetic, undecided", "qualified_as": {"electronic permittivity": "on the structure from r²SCAN", "refractive index": "on the structure from r²SCAN, of the electrons alone, at long wavelengths", "birefringence": "on the structure from r²SCAN, of the electrons alone, at long wavelengths; in size"}, "values": {"electronic permittivity": 2.93, "refractive index": 1.71, "birefringence": 0.18}, "details": {"electronic permittivity": "a mean over directions, with 3.03 along a, 3.18 across it in the plane of a and b, and 2.57 normal to that of the calculated C2 cell", "refractive index": "a mean over directions, with 1.74 along a, 1.78 across it in the plane of a and b, and 1.6 normal to that of the calculated C2 cell"}, "vCPU_hours": 59, "longest_run": "Our DFT code, HSE06 DFPT permittivity and Born charges with their ground state (9 atoms, 45 k-points, 128-point k-mesh for the field's response in a reduced basis, 224-point k-mesh for the sum of the electric susceptibility, 3×3×3 k-mesh for the exact exchange in that response, spin-polarised): 1.8 h on 32 vCPUs (AMD EPYC)", "time_is_shared_with": ["r²SCAN, with HSE06's ε∞"]}, {"method": "HSE06", "program": "our DFT code", "structure_from": "HSE06", "calculation": "the dielectric response", "magnetic_order_of_its_ground_state": "ferromagnetic, undecided", "qualified_as": {"refractive index": "of the electrons alone, at long wavelengths", "birefringence": "of the electrons alone, at long wavelengths; in size"}, "values": {"static permittivity": 8.15, "electronic permittivity": 2.91, "refractive index": 1.7, "birefringence": 0.18}, "details": {"static permittivity": "a mean over directions, with 7.64 along a, 9.8 across it in the plane of a and b, and 7.02 normal to that of the calculated C2 cell", "electronic permittivity": "a mean over directions, with 3.01 along a, 3.16 across it in the plane of a and b, and 2.55 normal to that of the calculated C2 cell", "refractive index": "a mean over directions, with 1.73 along a, 1.78 across it in the plane of a and b, and 1.6 normal to that of the calculated C2 cell"}, "vCPU_hours": 50, "longest_run": "Our DFT code, HSE06 DFPT permittivity and Born charges with their ground state (9 atoms, 45 k-points, 128-point k-mesh for the field's response in a reduced basis, 3×3×3 k-mesh for the exact exchange in that response, spin-polarised): 85 min on 32 vCPUs (AMD EPYC)"}, {"method": "HSE06", "program": "our DFT code", "structure_from": "r²SCAN+rVV10", "calculation": "the dielectric response", "magnetic_order_of_its_ground_state": "antiferromagnetic, undecided", "qualified_as": {"electronic permittivity": "on the structure from r²SCAN+rVV10", "refractive index": "on the structure from r²SCAN+rVV10, of the electrons alone, at long wavelengths", "birefringence": "on the structure from r²SCAN+rVV10, of the electrons alone, at long wavelengths; in size"}, "values": {"electronic permittivity": 2.96, "refractive index": 1.72, "birefringence": 0.179}, "details": {"electronic permittivity": "a mean over directions, with 3.07 along a, 3.22 across it in the plane of a and b, and 2.61 normal to that of the calculated C2 cell", "refractive index": "a mean over directions, with 1.75 along a, 1.79 across it in the plane of a and b, and 1.62 normal to that of the calculated C2 cell"}, "vCPU_hours": 6.8, "longest_run": "Our DFT code, HSE06 DFPT permittivity and Born charges with their ground state (18 atoms, 24 k-points, spin-polarised): 12 min on 32 vCPUs (AMD EPYC)", "time_is_shared_with": ["r²SCAN+rVV10, with HSE06's ε∞"]}, {"method": "HSE06", "program": "our DFT code", "structure_from": "r²SCAN+D3", "calculation": "the dielectric response", "magnetic_order_of_its_ground_state": "ferromagnetic, undecided", "qualified_as": {"electronic permittivity": "on the structure from r²SCAN+D3", "refractive index": "on the structure from r²SCAN+D3, of the electrons alone, at long wavelengths", "birefringence": "on the structure from r²SCAN+D3, of the electrons alone, at long wavelengths; in size"}, "values": {"electronic permittivity": 2.96, "refractive index": 1.72, "birefringence": 0.179}, "details": {"electronic permittivity": "a mean over directions, with 3.06 along a, 3.21 across it in the plane of a and b, and 2.6 normal to that of the calculated C2 cell", "refractive index": "a mean over directions, with 1.75 along a, 1.79 across it in the plane of a and b, and 1.61 normal to that of the calculated C2 cell"}, "vCPU_hours": 51, "longest_run": "Our DFT code, HSE06 DFPT permittivity and Born charges with their ground state (9 atoms, 45 k-points, 128-point k-mesh for the field's response in a reduced basis, 224-point k-mesh for the sum of the electric susceptibility, 3×3×3 k-mesh for the exact exchange in that response, spin-polarised): 94 min on 32 vCPUs (AMD EPYC)", "time_is_shared_with": ["r²SCAN+D3, with HSE06's ε∞"]}, {"method": "HSE06", "program": "our DFT code", "structure_from": "r²SCAN+D4", "calculation": "the dielectric response", "magnetic_order_of_its_ground_state": "ferromagnetic, undecided", "qualified_as": {"electronic permittivity": "on the structure from r²SCAN+D4", "refractive index": "on the structure from r²SCAN+D4, of the electrons alone, at long wavelengths", "birefringence": "on the structure from r²SCAN+D4, of the electrons alone, at long wavelengths; in size"}, "values": {"electronic permittivity": 2.95, "refractive index": 1.72, "birefringence": 0.179}, "details": {"electronic permittivity": "a mean over directions, with 3.05 along a, 3.2 across it in the plane of a and b, and 2.59 normal to that of the calculated C2 cell", "refractive index": "a mean over directions, with 1.75 along a, 1.79 across it in the plane of a and b, and 1.61 normal to that of the calculated C2 cell"}, "vCPU_hours": 55, "longest_run": "Our DFT code, HSE06 DFPT permittivity and Born charges with their ground state (9 atoms, 45 k-points, 128-point k-mesh for the field's response in a reduced basis, 224-point k-mesh for the sum of the electric susceptibility, 3×3×3 k-mesh for the exact exchange in that response, spin-polarised): 1.7 h on 32 vCPUs (AMD EPYC)", "time_is_shared_with": ["r²SCAN+D4, with HSE06's ε∞"]}, {"method": "HSE06", "program": "our DFT code", "structure_from": "r²SCAN+U", "calculation": "the dielectric response", "magnetic_order_of_its_ground_state": "ferromagnetic, undecided", "qualified_as": {"electronic permittivity": "on the structure from r²SCAN+U", "refractive index": "on the structure from r²SCAN+U, of the electrons alone, at long wavelengths", "birefringence": "on the structure from r²SCAN+U, of the electrons alone, at long wavelengths; in size"}, "values": {"electronic permittivity": 2.93, "refractive index": 1.71, "birefringence": 0.181}, "details": {"electronic permittivity": "a mean over directions, with 3.04 along a, 3.19 across it in the plane of a and b, and 2.58 normal to that of the calculated C2 cell", "refractive index": "a mean over directions, with 1.74 along a, 1.79 across it in the plane of a and b, and 1.61 normal to that of the calculated C2 cell"}, "vCPU_hours": 51, "longest_run": "Our DFT code, HSE06 DFPT permittivity and Born charges with their ground state (9 atoms, 45 k-points, 128-point k-mesh for the field's response in a reduced basis, 224-point k-mesh for the sum of the electric susceptibility, 3×3×3 k-mesh for the exact exchange in that response, spin-polarised): 95 min on 32 vCPUs (AMD EPYC)", "time_is_shared_with": ["r²SCAN+U, with HSE06's ε∞"]}, {"method": "HSE06+D3", "program": "our DFT code", "structure_from": "HSE06+D3", "calculation": "the dielectric response", "magnetic_order_of_its_ground_state": "antiferromagnetic, undecided", "qualified_as": {"refractive index": "of the electrons alone, at long wavelengths", "birefringence": "of the electrons alone, at long wavelengths; in size"}, "values": {"static permittivity": 7.53, "electronic permittivity": 2.97, "refractive index": 1.72, "birefringence": 0.178}, "details": {"static permittivity": "a mean over directions, with 7.28 along a, 8.91 across it in the plane of a and b, and 6.4 normal to that of the calculated C2 cell", "electronic permittivity": "a mean over directions, with 3.07 along a, 3.22 across it in the plane of a and b, and 2.61 normal to that of the calculated C2 cell", "refractive index": "a mean over directions, with 1.75 along a, 1.79 across it in the plane of a and b, and 1.62 normal to that of the calculated C2 cell"}, "vCPU_hours": 36, "longest_run": "Our DFT code, HSE06+D3 DFPT Γ-point phonons with their ground state (18 atoms, 18 k-points, spin-polarised): 62 min on 16 vCPUs (AMD EPYC)"}, {"method": "HSEsol", "program": "our DFT code", "structure_from": "HSEsol", "calculation": "the dielectric response", "magnetic_order_of_its_ground_state": "ferromagnetic, undecided", "qualified_as": {"refractive index": "of the electrons alone, at long wavelengths", "birefringence": "of the electrons alone, at long wavelengths; in size"}, "values": {"static permittivity": 7.73, "electronic permittivity": 2.99, "refractive index": 1.73, "birefringence": 0.18}, "details": {"static permittivity": "a mean over directions, with 7.38 along a, 9.21 across it in the plane of a and b, and 6.59 normal to that of the calculated C2 cell", "electronic permittivity": "a mean over directions, with 3.09 along a, 3.24 across it in the plane of a and b, and 2.63 normal to that of the calculated C2 cell", "refractive index": "a mean over directions, with 1.76 along a, 1.8 across it in the plane of a and b, and 1.62 normal to that of the calculated C2 cell"}, "vCPU_hours": 51, "longest_run": "Our DFT code, HSEsol DFPT permittivity and Born charges with their ground state (9 atoms, 45 k-points, 128-point k-mesh for the field's response in a reduced basis, 224-point k-mesh for the sum of the electric susceptibility, 3×3×3 k-mesh for the exact exchange in that response, spin-polarised): 85 min on 32 vCPUs (AMD EPYC)"}, {"method": "PBE0", "program": "our DFT code", "structure_from": "PBE0", "calculation": "the dielectric response", "magnetic_order_of_its_ground_state": "ferromagnetic, undecided", "qualified_as": {"refractive index": "of the electrons alone, at long wavelengths", "birefringence": "of the electrons alone, at long wavelengths; in size"}, "values": {"static permittivity": 8.05, "electronic permittivity": 2.9, "refractive index": 1.7, "birefringence": 0.176}, "details": {"static permittivity": "a mean over directions, with 7.57 along a, 9.65 across it in the plane of a and b, and 6.93 normal to that of the calculated C2 cell", "electronic permittivity": "a mean over directions, with 3 along a, 3.14 across it in the plane of a and b, and 2.55 normal to that of the calculated C2 cell", "refractive index": "a mean over directions, with 1.73 along a, 1.77 across it in the plane of a and b, and 1.6 normal to that of the calculated C2 cell"}, "vCPU_hours": 6.7, "longest_run": "Our DFT code, PBE0 DFPT Γ-point phonons with their ground state (9 atoms, 36 k-points, spin-polarised): 17 min on 16 vCPUs (AMD EPYC)"}]}, "without_a_value": [{"methods": ["the dielectric response, on r²SCANh in our DFT code"], "why": "It ran, and gave no value of this that we count. Its report says: A magnet's response isn't set up here in r²SCANh."}, {"methods": ["the dielectric response, on r²SCAN0 in our DFT code"], "why": "It ran, and gave no value of this that we count. Its report says: A magnet's response isn't set up here in r²SCAN0."}]}